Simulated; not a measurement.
{"formula": "Ni2MnGe", "space_group": "Fm-3m", "property": "optical response and colour of a metal", "method": {"name": "r²SCAN", "program": "dft", "known_error": "In our tests on 21 metals, its reflectance near 633 nm missed the measured one by 4 percentage points in the median, but by 19 to 28 in copper, TiN and AuAl₂, and in an earlier test by 38 in VN."}, "notes": ["The spectrum is that of independent particles, without local fields or spin–orbit coupling. The free electrons' damping isn't calculated, but taken as 0.1 eV. The transitions between bands are smeared by 0.1 eV, and their lifetimes, which would smooth peaks and dips, are left out.", "A reflectance is a flat surface's at normal incidence, and the colour is that of its mirror reflection in daylight. They and ε are means over polarisations. The film is free-standing and has that mean ε, and the sunlight is AM1.5G. The sphere is far smaller than the wavelength, and a value for a range is a mean over photon energy. The dip is the lowest clear local minimum from 390 to 750 nm, and its place is only rough.", "These are the figures of the magnetic order that is given, and can change much with that order. The plasma energy and colour can be far off if the moments are false.", "The lowest plasmon is taken as the first energy at which ε₁ rises through zero with an ε₂ under 2, or under 5 if that zero is sharp. The strongest peak of energy loss can lie far higher. Over 8 eV ε₁ often grazes zero, so the plasmon can be many eV wide, and another zero could have counted. Its energy hasn't been tested against measurement.", "The remaining notes are on the crystal's structure and ground state.", "r²SCAN can give a metal moments that are too large, or that the real one lacks, and can choose the wrong order."], "values": {"unscreened_plasma_energy_of_free_electrons_eV": 6.14, "lowest_plasmon_eV": 16.45, "interband_onset_eV": null, "reflectance_percent": {"450 nm": 37, "550 nm": 48, "633 nm": 42, "650 nm": 40}, "permittivity_at_633_nm": {"ε1": 6.1, "ε2": 13}, "dip_in_reflectance": {"wavelength_nm": 700, "reflectance_percent": 37}, "interband_ε2": {"0.5 eV": 22, "0.75 eV": 12, "1 eV": 9.3, "1.25 eV": 9.7, "1.5 eV": 8.2, "2 eV": 14, "3 eV": 10, "5 eV": 8.0}, "colour_CIELAB": {"L*": 73, "a*": -5, "b*": 9, "C*": 10}, "sunlight_absorbed_by_an_opaque_piece_percent": 44, "daylight_through_a_10_nm_film_percent": 31, "absorption_of_a_small_sphere_in_water_um2_per_um3": {"400 to 700 nm": 16, "700 to 1350 nm": 10}, "mean_interband_ε2_from_800_to_2500_nm": 11}, "structure": {"cell": {"a": 5.767}, "sites": [["Ni", "8c", 0.25, 0.25, 0.25], ["Mn", "4a", 0, 0, 0], ["Ge", "4b", 0.5, 0.5, 0.5]], "relaxed_in": "r²SCAN", "starting_structure": "a calculated one from the Materials Project"}, "ground_state": {"method": "r²SCAN", "program": "dft", "energy_above_hull_meV_per_atom": 20, "magnetic_order": "ferromagnetic"}, "notes_on_the_results": {"notes": ["The mean ε₁ first rises through zero at 1.65 eV, but with an ε₂ of 8.9 that is too damped to count as a plasmon. The lowest zero that is sharp, or has little loss, is the plasmon at 16.45 eV.", "Up to 8 eV, the mean ε₂ of the transitions between bands has local peaks of 16 at 2.2 eV and 15 at 3.6 eV. It is already over 1 at 0.3 eV, the lowest energy that is looked at, so no onset is given. A clear window, in which it stays under 1 just above the plasmon, is looked for only where the plasmon lies under 5 eV.", "Between 0.5 and 5 eV, a small sphere of it in water absorbs with its most prominent peak at 1.58 eV, where its cross-section for each volume is 18 μm² per μm³ and ε is −2.0 + 9.0i. By 5 eV that cross-section has risen further, to 62. The sphere's plasmon needs ε₁ near −3.5 and a small ε₂."]}, "run_times": {"this_property": ["r²SCAN single point with independent-particle optics (4 atoms, 16×16×16 k-mesh, 32 empty bands, spin-polarised): 3.1 min on 4 vCPUs (AMD EPYC)."]}}